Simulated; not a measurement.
{"formula": "GaSiO3", "space_group": "P-31m", "property": "vacancy", "of": {"defect": "O vacancy", "charge": 0}, "method": {"name": "r²SCAN supercell, relaxed in a fixed cell", "program": "dft", "known_error": "In 25 pure metals the vacancy's energy was 0.3 eV from the measured one on average and up to 1.1 eV off, and O's in twelve oxides 0.8 eV and up to 1.9; no alloy or metallic compound was checked, and of magnetic compounds only two oxides, whose O vacancies were 0.3 and 0.9 eV too high."}, "notes": ["It is in a supercell of 80 atoms that repeats every 10.1 Å.", "In the compound the chemical potential of O is at most its element's, and wherever it is lower, the vacancy costs less by as much.", "Only the neutral defect was calculated, though in a crystal with a gap a charged one may cost less.", "The remaining notes are on the crystal's structure and ground state.", "The gap in r²SCAN is typically 20 to 30% too narrow, by our tests."], "values": {"formation_energy_with_its_atom_put_in_its_element_eV": 5.99, "the_same_with_no_atom_moved_eV": 6.47, "element_as": "O₂ molecules", "change_of_net_moment_muB": 0.0}, "structure": {"cell": {"a": 4.656, "c": 6.083}, "sites": [["Ga", "2e", 0, 0, 0.3036], ["Si", "2c", "1/3", "2/3", 0], ["O", "6k", 0.3648, 0, 0.16]], "relaxed_in": "r²SCAN", "starting_structure": "a calculated one from the Alexandria database"}, "ground_state": {"method": "r²SCAN", "program": "dft", "energy_above_hull_meV_per_atom": 59, "magnetic_order": "none"}, "notes_on_the_results": {"notes": ["Relaxing moves the nearest atoms: 2 Si by 0.04 Å outwards; 1 Ga by 0.44 Å inwards.", "The crystal's gap in r²SCAN is 4.58 eV, and the vacancy leaves 2.0 electrons in it, about 1.0 eV above the valence band.", "A learned potential (PET-OMat) gave DFT its first guess, and found no other low minimum by pushing the atoms around this vacancy. From the undistorted crystal, DFT reached the same energy."]}, "run_times": {"this_property": ["The learned potential PET-OMat, relaxations of a supercell with a vacancy (79 atoms, 1 defect position): 62 s on 16 vCPUs (AMD EPYC).", "r²SCAN relaxation in a fixed cell, 3 runs (9 k-points): from 40 s (79 atoms, 5 steps) to 64 s (79 atoms, 8 steps) on 4 vCPUs, summing to 2.6 min.", "r²SCAN single point, 8 runs: from 9 s (10 atoms, 216 k-points) to 3.0 min (79 atoms, 9 k-points) on 4 vCPUs, summing to 9.8 min.", "Together these used 66 vCPU-minutes.", "Its runs, timed or not, include those on the perfect crystal, but not any shared ones behind its element's energy."]}}